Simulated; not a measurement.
{"formula": "NdN", "space_group": "Fm-3m", "property": "Seebeck coefficient against doping and temperature", "of": {"carriers": "electrons"}, "method": {"name": "Boltzmann equation at a constant relaxation time, on HSE06's bands without spin–orbit coupling, as our own script fitted them to its levels and r²SCAN's", "program": "Our DFT code and BoltzTraP2 26.3.1", "known_error": "In our tests on five undoped semimetals at 300 K, it had the wrong sign in two, and missed the measured coefficients by 8 to 79 μV/K, while it gave another, Fe₂VAl, a false gap of about 1 eV. In later tests with our DFT code on ScAs and WSi₂, whose bands overlap by over 1 eV, it had the right signs, and missed their small coefficients by up to 7 μV/K. In our tests on 16 doped crystals with gaps under 1 eV in r²SCAN, it missed 66 measured coefficients by 20 μV/K in the median, and nine in ten by under 70. Those tests were with spin–orbit coupling."}, "notes": ["BoltzTraP2 interpolated the bands from 227 k-points that symmetry leaves distinct, and misses further points near the edges by about 1 meV.", "The undoped values hang on the gap, and the coefficient above all on the assumption that electrons and holes have the same relaxation time. At 300 K they hold only for a perfect crystal, since a real one's defects can outnumber so few carriers. At 300 K the coefficient can be tens of μV/K off, since the sums count no state over 18 kT from the Fermi level.", "Each mass is that of one parabolic band with as many electrons and the same conductivity or Seebeck coefficient. Those are of the electrons alone, and count the undoped crystal's own among them.", "While one sign of carrier conducts, the coefficient depends on how the relaxation time changes with energy, and not on its length. The second set of values has scattering in proportion to the density of states, which in doped crystals missed measurements by more, nearly always falling short, and sometimes had the wrong sign.", "The highest power factor is sought among the dopings of 10¹⁷ to 10²¹ per cm³ that give the coefficient the carriers' own sign, and leave the Fermi level within 0.5 eV of the gap.", "Doping only moves the Fermi level in the static crystal's bands, which is crude at 10²¹ per cm³. Phonon drag and polarons are left out, and whether the crystal can be so doped or so heated isn't calculated.", "The remaining notes are on the crystal's structure and ground state.", "Nd is calculated as trivalent, with its 4f electrons held in the core, so their moment and levels are left out. Its PAW file is pslibrary's, regenerated with an added f projector that was set by agreement with VASP."], "caution": "Some of these results are doubtful; see the notes after them.", "values": {"net_doping_per_cm3": [1e+18, 1e+19, 1e+20, 1e+21], "seebeck_coefficient_microvolt_per_K": {"300 K": [-406, -215, -72, null], "600 K": [-470, -304, -132, null], "900 K": [-171, -318, -176, null]}, "seebeck_coefficient_with_scattering_by_density_of_states_microvolt_per_K": {"300 K": [-351, -166, -41, null], "600 K": [-434, -250, -86, null], "900 K": [-336, -290, -123, null]}, "conductivity_over_relaxation_time_1e18_per_ohm_m_s": {"300 K": [0.16, 1.6, 14, null], "600 K": [0.15, 1.4, 13, null], "900 K": [0.6, 1.5, 12, null]}, "undoped_seebeck_coefficient_microvolt_per_K": {"300 K": -408, "600 K": -187, "900 K": -106}, "undoped_seebeck_coefficient_with_scattering_by_density_of_states_microvolt_per_K": {"300 K": -805, "600 K": -451, "900 K": -330}, "undoped_conductivity_over_relaxation_time_1e18_per_ohm_m_s": {"300 K": 5.8e-05, "600 K": 0.045, "900 K": 0.56}, "undoped_carriers_of_each_sign_per_cm3": {"300 K": 250000000000000.0, "600 K": 2.1e+17, "900 K": 2.9e+18}, "fermi_level_above_the_conduction_band_bottom_eV": {"300 K": [-0.06, 0.01, 0.14, null], "600 K": [-0.17, -0.05, 0.12, null], "900 K": [-0.21, -0.12, 0.09, null]}, "conductivity_mass_in_electron_masses": {"300 K": [0.18, 0.18, 0.21, null], "600 K": [0.2, 0.2, 0.21, null], "900 K": [0.21, 0.21, 0.23, null]}, "seebeck_mass_in_electron_masses": {"300 K": [0.5, 0.51, 0.54, null], "600 K": [0.53, 0.53, 0.55, null], "900 K": [0.55, 0.55, 0.56, null]}, "highest_power_factor_over_relaxation_time_1e10_W_per_m_K2_s": {"300 K": 8.4, "600 K": 23, "900 K": 40}, "doping_at_that_power_factor_per_cm3": {"300 K": 3e+19, "600 K": 9e+19, "900 K": 2e+20}, "seebeck_coefficient_at_that_power_factor_microvolt_per_K": {"300 K": -133, "600 K": -136, "900 K": -136}, "gap_of_these_bands_eV": 0.58}, "structure": {"cell": {"a": 5.156}, "sites": [["Nd", "4a", 0, 0, 0], ["N", "4b", 0.5, 0.5, 0.5]], "relaxed_in": "r²SCAN", "starting_structure": "a measured one from the Crystallography Open Database"}, "ground_state": {"method": "r²SCAN", "program": "our DFT code", "energy_above_hull_meV_per_atom": 0, "magnetic_order_without_4f_moments": "none"}, "notes_on_the_results": {"notes": ["The bands are r²SCAN's, corrected by a fit to HSE06's own levels at 64 k-points. Near the edges the fit misses a point that is left out of it by about 3 meV, on average.", "The bands have a gap of 0.58 eV, against a gap of 0.12 eV in r²SCAN. The 4f electrons of Nd are held in the core. That leaves out their moments, which would scatter the carriers, and their levels, which may lie in the gap and trap them.", "Within 0.3 eV of their bottom, the conduction bands have minima at X (3 valleys). Valleys with a barrier of under 15 meV between them count as one.", "These bands leave out spin–orbit coupling, which our DFT code can't give with the PAW files that we made to hold 4f in the core. It would change the coefficient wherever it splits or moves a band's edge. In VASP's r²SCAN, the bands have a gap of 0.10 eV with it, and a gap of 0.15 eV without.", "The undoped crystal's own electrons and holes change the coefficient by 10 μV/K or more up to 10¹⁸ per cm³ at 600 K and up to 10¹⁹ at 900 K, and the second set's often at heavier doping and lower temperature too. Those values hang on the gap, and on giving electrons and holes the same relaxation time.", "A null Seebeck coefficient at one doping is where the Fermi level would lie over 0.5 eV beyond the gap, which wasn't calculated.", "The remaining notes are on the crystal's structure and ground state.", "In r²SCAN, a gap as narrow as this crystal's is often half the real one, or less."]}, "run_times": {"this_property": ["Our DFT code, r²SCAN single point with band energies, 6 runs (2 atoms, 8×8×8 k-mesh): from 4 s (bands at 9 k-points) to 6 s (bands at 16 k-points) on 4 vCPUs (AMD EPYC), summing to 31 s.", "Gaussian-process model of a hybrid's correction to the bands, 3 runs: 1 to 2 s each on 4 vCPUs (AMD EPYC), summing to 5 s.", "Our DFT code, HSE06 single point with band energies, 2 runs (2 atoms, 6×6×6 k-mesh, light settings): 39 s (bands at 20 k-points) and 49 s (bands at 28 k-points) on 16 vCPUs (AMD EPYC).", "BoltzTraP2, band interpolation and Boltzmann transport (2 atoms, 4 bands, 227 irreducible k-points): 28 s on 4 vCPUs (AMD EPYC).", "BoltzTraP2, band interpolation and search for valleys (2 atoms, 4 bands, 227 irreducible k-points): 35 s on 4 vCPUs (AMD EPYC).", "Together these used 30 vCPU-minutes."]}}